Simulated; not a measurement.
{"formula": "Ta2Ir3B5", "space_group": "Imm2", "property": "plasma frequency and Fermi velocity", "method": {"name": "r²SCAN", "program": "The DFT code and BoltzTraP2 26.3.1", "known_error": "In our tests on 28 metals, its plasma frequencies missed the measured ones by 13% in the median and were mostly too high, most of all in the magnets Fe and FeSn, at 1.7 and 2.6 times the measured."}, "notes": ["BoltzTraP2 interpolated the bands from 312 irreducible k-points. The sums over the Fermi surface are at 300 K, without spin–orbit coupling. The plasma frequency is Drude's, unscreened. All electrons are taken to have one mean free path λ, which isn't calculated. Correlations that make electrons heavier are left out."], "values": {"plasma_frequency_eV": 4.1, "rms_fermi_velocity_1e5_m_per_s": 5.31, "resistivity_times_mean_free_path_1e-16_ohm_m2": 16.5, "lowest_plasma_frequency_eV": 2.5, "highest_plasma_frequency_eV": 5.3, "resistivity_times_mean_free_path_along_best_axis_1e-16_ohm_m2": 9.84, "resistivity_times_mean_free_path_along_worst_axis_1e-16_ohm_m2": 41.9}, "structure": {"cell": {"a": 2.945, "b": 15.833, "c": 4.7}, "sites": [["Ta", "4d", 0, 0.3533, 0], ["Ir", "2a", 0, 0, 0.5031], ["Ir", "4d", 0, 0.0938, 1.0021], ["B", "2b", 0, 0.5, 0.659], ["B", "4d", 0, 0.2227, 0.197], ["B", "4d", 0, 0.2215, 0.8033]], "relaxed_in": "r²SCAN", "starting_structure": "a calculated one, made by putting other elements into a structure from the Materials Project or the Crystallography Open Database and relaxing it with the learned potential PET-OMat"}, "ground_state": {"method": "r²SCAN", "program": "dft", "energy_above_hull_meV_per_atom": 55, "magnetic_order": "none"}, "notes_on_the_results": {"notes": ["The plasma frequency is 5.30 eV along c, 4.02 along a and 2.50 along b, with a root mean square of 4.10. On their own k-mesh, these sums have 0.25 states per eV and atom at the Fermi level.", "The resistivity times λ is 9.84 × 10⁻¹⁶ Ω m² along c, 17.6 along a and 41.9 along b, with a harmonic mean of 16.5."]}, "run_times": {"this_property": ["r²SCAN single point with band energies, 3 runs (10 atoms, 405 k-points): from 9 s (bands at 142 k-points) to 14 s (bands at 320 k-points) on 16 vCPUs (AMD EPYC), summing to 33 s.", "BoltzTraP2, band interpolation and Boltzmann transport, 2 runs (10 atoms, 4 bands): 4 s (142 irreducible k-points) and 5 s (312 irreducible k-points) on 4 vCPUs (AMD EPYC).", "Together these used 9.4 vCPU-minutes."]}}